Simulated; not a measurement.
{"formula": "Ti3Pt3Al2", "space_group": "P6_3/mcm", "property": "Bader charges", "method": {"name": "r²SCAN, with Bader's analysis of the density", "program": "our DFT code", "known_error": "In our tests on over 100 crystals, our DFT code's and VASP's mean charges of an element differed by 0.01 e in the median, and by about 0.3 e at most, in perchlorates, where our DFT code's match a calculation with all the electrons."}, "notes": ["A Bader charge is not an oxidation state: in a salt it's usually smaller, and in an alloy it also counts how the atoms share the space.", "Our own script averages the atoms' charges, and gives any maximum of the density on a bond between two like atoms of a non-metal or metalloid to those atoms.", "Electrons between the atoms, as in an electride, count as an atom's unless the density has a maximum there.", "The values leave out spin–orbit coupling."], "values": {"mean_charges_e": {"Ti": 1.41, "Pt": -2.65, "Al": 1.86}, "mean_basin_volumes_Å3": {"Ti": 11.4, "Pt": 26.7, "Al": 6.1}}, "structure": {"cell": {"a": 7.595, "c": 5.059}, "sites": [["Ti", "6g", 0.2464, 0, 0.25], ["Pt", "6g", 0.6027, 0, 0.25], ["Al", "4d", "1/3", "2/3", 0]], "relaxed_in": "r²SCAN", "starting_structure": "a calculated one from the Alexandria database"}, "ground_state": {"method": "r²SCAN", "program": "our DFT code", "energy_above_hull_meV_per_atom": 31, "magnetic_order": "none"}, "run_times": {"this_property": ["Our DFT code, r²SCAN single point with Bader charges (16 atoms, 490 k-points): 45 s on 4 vCPUs (AMD EPYC)."]}}